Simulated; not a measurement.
{"formula": "BiI2F", "space_group": "Immm", "property": "effective masses", "method": {"name": "r²SCAN+rVV10 without spin–orbit coupling or phonons, as the bare bands' conductivity masses, averaged over each edge's carriers at 300 K", "program": "The DFT code and BoltzTraP2 26.3.1", "known_error": "Without spin–orbit coupling, masses in compounds of Tl, Pb, Bi, Po or At can be far off, and in our tests on two lead chalcogenides were about four times the measured ones or more."}, "notes": ["The layers lie in the ab plane.", "A carrier's mass is the harmonic mean over directions.", "The distance to the next band is the least at one k-point, among the states within 0.1 eV of the edge.", "Spin–orbit coupling on its heavy atoms can change the masses markedly.", "Coordinates of k are in the reciprocal axes of the conventional cell.", "The remaining notes are on the crystal's structure and ground state.", "Without spin–orbit coupling, the gap in r²SCAN+rVV10 of a compound of Pb, Bi or Po can be far wider than the real one, as it is in PbTe and Bi₂Te₃.", "With spin–orbit coupling a gap in r²SCAN+rVV10 is usually too narrow, so it needn't be nearer the real one than the gap without."], "structure": {"cell": {"a": 4.351, "b": 4.523, "c": 14.307}, "sites": [["Bi", "2a", 0, 0, 0], ["I", "4j", 0.5, 0, 0.1532], ["F", "2d", 0.5, 0, 0.5]], "relaxed_in": "r²SCAN+rVV10", "starting_structure": "a calculated one from the Alexandria database"}, "values": {"electron_mass_mₑ": 0.47, "electron_masses_by_direction_mₑ": {"along a": 0.21, "along c": 0.95, "along b": 1.4}, "electron_mass_within_layers_mₑ": 0.37, "electron_density_of_states_mass_mₑ": 1.7, "effective_density_of_conduction_states_at_300_K_per_cm3": 5.8e+19, "conduction_bottom_at": "zone-boundary point k = (0, 0.5, 0.5)", "distance_to_the_next_conduction_band_eV": 0.4, "hole_mass_mₑ": 1.2, "hole_masses_by_direction_mₑ": {"along a": 0.62, "along b": 1.7, "along c": 2.7}, "hole_mass_within_layers_mₑ": 0.91, "hole_density_of_states_mass_mₑ": 4.9, "effective_density_of_valence_states_at_300_K_per_cm3": 2.7e+20, "valence_top_at": "near k = (0.19, 0.43, 0)", "distance_to_the_next_valence_band_eV": 0.19}, "ground_state": {"method": "r²SCAN+rVV10", "program": "dft", "energy_above_hull_meV_per_atom": 74, "magnetic_order": "none"}, "run_times": {"this_property": ["r²SCAN+rVV10 single point with band energies, 5 runs (4 atoms, 64 k-points): from 7 s (bands at 1 k-point) to 28 s (bands at 252 k-points) on 4 vCPUs (Intel Xeon), summing to 90 s.", "r²SCAN+rVV10 single point with band energies, 2 runs (4 atoms, 64 k-points, bands at 320 k-points): 7 to 10 s each on 16 vCPUs (Intel Xeon).", "BoltzTraP2, band interpolation and Boltzmann transport (4 atoms, 5 bands, 751 irreducible k-points): 36 s on 4 vCPUs (Intel Xeon).", "Together these used 13 vCPU-minutes."]}}